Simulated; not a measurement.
{"formula": "SmGaSb2", "space_group": "C222_1", "property": "band gap", "method": {"name": "HSE06, without phonons or spin–orbit coupling", "program": "our DFT code", "known_error": "In our tests HSE06 closed several narrow gaps, of up to 0.3 eV, and an optical one of 0.75 eV. A zero can also be false where the real crystal has a lower symmetry."}, "notes": ["The remaining notes are on the crystal's structure and ground state.", "Sm is calculated as trivalent, with its 4f electrons held in the core, so their moment and levels are left out. Its PAW file is pslibrary's, regenerated with an added f projector that was set by agreement with VASP.", "The ground state's values with spin–orbit coupling are our DFT code's without it, plus the changes that VASP finds in r²SCAN, since our DFT code can't add it with our PAW files that hold 4f electrons in the core."], "caution": "Some of these results are doubtful; see the notes after them.", "structure": {"cell": {"a": 4.28, "b": 22.235, "c": 4.34}, "sites": [["Sm", "4b", 0, 0.1373, 0.25], ["Ga", "4a", 0.1522, 0, 0], ["Sb", "4b", 0, 0.4094, 0.25], ["Sb", "4b", 0, 0.7505, 0.25]], "relaxed_in": "r²SCAN+rVV10", "starting_structure": "a measured one from the Crystallography Open Database"}, "values": {"band_gap_eV": 0.0}, "ground_state": {"method": "r²SCAN+rVV10", "program": "our DFT code", "energy_above_hull_meV_per_atom": 55, "band_gap_eV": 0.0, "band_gap_with_spin_orbit_eV": 0.0, "magnetic_order_without_4f_moments": "none"}, "notes_on_the_results": {"notes": ["The valence and conduction bands overlap, by at least 0.55 eV.", "With spin–orbit coupling a gap may open where bands touch or cross."]}, "run_times": {"this_property": ["Our DFT code, HSE06 single point with band energies (8 atoms, 100 k-points, bands at 10 k-points): 6.8 min on 16 vCPUs (AMD EPYC)."]}}